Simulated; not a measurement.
{"conductor": "Ru (hcp)", "boundary": "(11-22)[1-100] symmetric tilt boundary", "disorientation_deg": 65, "guest": "H", "series": ["The resistance that guests add to the (11-22)[1-100] symmetric tilt boundary of Ru (hcp)", "The resistance that H adds to conductors' grain boundaries"], "method": "Landauer transmission at zero bias between two semi-infinite perfect crystals, from plane-wave PAW DFT in our DFT code, in r²SCAN, PBEsol and LAK (the meta-GGA of Lebeda, Aschebrock and Kümmel), all on one structure. The junction's potential comes from a slab of 87 atoms, with about 15 Å or more of each crystal, k-points that span 38 Å or more, a Gaussian smearing of 0.1 eV and no search for lower electronic states. Each crystal's potential comes from a bulk run of its own. The plane waves fade out smoothly around 510 eV in r²SCAN, 480 eV in PBEsol and 570 eV in LAK. The conductance per area, G, is averaged over the electrons' energies at 300 K, with the atoms at rest, and is summed over 947 inequivalent k-points in r²SCAN, which the program refined. With G₁ and G₂ the perfect crystals' ballistic conductances, the specific resistance is 1/G − (1/G₁ + 1/G₂)/2, a formula that takes the arriving electrons' directions to be randomised. 1 fΩ m² is 10⁻¹⁵ Ω m². Those sizes and methods are of the cell with 4.23 guests per nm². The clean boundary has the same cutoffs, in its own repeat.", "structure_found_by": "The clean boundary is flat, ordered and at 0 K. 2,347 trials on interatomic potentials, ranked by the learned potential PET-MAD, proposed its forms. r²SCAN relaxed the best in a periodic bicrystal, whose boundaries are about 13 Å apart, and this is the lowest that ended soundly, or the simplest that ties with it. It was then set between two perfect crystals at r²SCAN's lattice, which were held at the offset of that bicrystal's grains, and r²SCAN relaxed the 20 Å between them again, in a slab with about 7 Å or more of each. At 1.06 guests per nm², a learned potential proposed the guest's sites, r²SCAN relaxed 7 of them, and the lowest sound one was taken. Each denser cell starts from that site in a smaller repeat, with no new search, so it needn't be the lowest form at its coverage, and whether it would form wasn't calculated. Every cell was relaxed as a bicrystal with guests at one of its two boundaries, whose grains could part and slide, and then between perfect crystals as the clean one was. The guests are an ordered array, and not a random one. The dilute guest had no moment over 0.1 μB, so no cell has spin.", "tests": "On 15 ordered grain boundaries in 11 conductors, 25 Å of each crystal in the slab changed the resistance by at most 0.5%. Relaxing a region about 10 Å thicker around each of those boundaries changed its resistance by at most 2%. As a second code, SIESTA with TBtrans repeated 200 of our smaller ordered boundaries in PBEsol, on the same structures and by the same formula. Of those, 95 had a guest, and 183 were drawn at random. It gave no result on 2 more. Our DFT code's whole resistance differed from SIESTA's by a median 1.3%, and by at most 20%. In seven null tests, in which the guest was the host's own atom in a shaken supercell, the resistance came within 1.5% of the clean boundary's, and our margin for a real change is twice that. Without the refined run, what the guests add in the main method moved by a median 0.2% of the clean boundary's resistance, and by at most 3%, in 51 cells of 19 cases. A null test at copper's coherent twin was then 3.6% off, so without that run the margin is 7% at a boundary that reflects under a tenth.", "lab_check": "We found no usable measurement of what a known amount of an impurity adds to a boundary's resistance. On elemental metals' clean boundaries this method missed its lab check, as in earlier studies, since real polycrystals resisted up to several times as much.", "the_dilute_site": {"about": "In r²SCAN, PBEsol and RPBE, on r²SCAN's structures, scaled to each method's lattice, at a fixed length and at 0 K. A negative energy favours the boundary over the guest's lowest site in the bulk. In 20 tests, twice the area moved such an energy by about 0.04 eV on average (3 to 6% of the mean size), and by 0.2 eV at most. The lab check above isn't of these energies.", "sort": "an added atom", "distance_from_the_boundary's_plane_A": 0.54, "segregation_energy_eV": {"r²SCAN": -0.1, "PBEsol": -0.13, "RPBE": -0.1}}, "by_coverage": [{"guests_per_nm2": 1.06, "guests'_spacing_along_their_rows_and_between_those_A": [10.1, 9.3], "doubts": ["Some of these results are doubtful; see the notes after them."], "results": {"r²SCAN": {"specific_resistance_fOhm_m2": 0.394, "conductance_per_fOhm_m2": 1.012, "perfect_crystal's_ballistic_conductance_per_fOhm_m2": 1.68, "percent_of_channels_reflected": 39.8, "program's_estimate_of_the_k_sum's_error_in_the_conductance_percent": 0.9}, "PBEsol": {"specific_resistance_fOhm_m2": 0.395, "conductance_per_fOhm_m2": 1.006, "perfect_crystal's_ballistic_conductance_per_fOhm_m2": 1.67, "percent_of_channels_reflected": 39.8, "program's_estimate_of_the_k_sum's_error_in_the_conductance_percent": 0.9}, "LAK": {"specific_resistance_fOhm_m2": 0.395, "conductance_per_fOhm_m2": 1.012, "perfect_crystal's_ballistic_conductance_per_fOhm_m2": 1.69, "percent_of_channels_reflected": 40.0, "program's_estimate_of_the_k_sum's_error_in_the_conductance_percent": 0.9}}, "clean_boundary's_specific_resistance_fOhm_m2": {"r²SCAN": 0.392, "PBEsol": 0.394, "LAK": 0.394}, "added_resistance_fOhm_m2": {"r²SCAN": 0.002, "PBEsol": 0.002, "LAK": 0.001}, "added_as_percent_of_the_clean": {"r²SCAN": 0, "PBEsol": 0, "LAK": 0}, "agreement": "The change is within our margin of 3% in every method.", "in_r²SCAN": {"guest's_neighbours_within_1.25_times_its_shortest_bonds_A": {"Ru": [1.89, 1.92, 1.98, 1.98, 1.99]}, "widening_over_the_clean_boundary_A": 0.01, "grains'_slide_from_the_start_A": 0.0, "largest_change_in_a_distance_under_3.5_A_from_the_start_A": 0.01, "guest's_Bader_charge_e": -0.19}, "notes_on_the_results": {"doubts": ["In r²SCAN and PBEsol and LAK this cell or the clean one lacks the second, refined self-consistent run, so their difference is less sure."]}}, {"guests_per_nm2": 4.23, "guests'_spacing_along_their_rows_and_between_those_A": [4.7, 5.0], "doubts": ["Some of these results are doubtful; see the notes after them."], "results": {"r²SCAN": {"specific_resistance_fOhm_m2": 0.397, "conductance_per_fOhm_m2": 1.008, "perfect_crystal's_ballistic_conductance_per_fOhm_m2": 1.68, "percent_of_channels_reflected": 40.0, "program's_estimate_of_the_k_sum's_error_in_the_conductance_percent": 0.8}, "PBEsol": {"specific_resistance_fOhm_m2": 0.399, "conductance_per_fOhm_m2": 1.003, "perfect_crystal's_ballistic_conductance_per_fOhm_m2": 1.67, "percent_of_channels_reflected": 40.0, "program's_estimate_of_the_k_sum's_error_in_the_conductance_percent": 0.8}, "LAK": {"specific_resistance_fOhm_m2": 0.398, "conductance_per_fOhm_m2": 1.008, "perfect_crystal's_ballistic_conductance_per_fOhm_m2": 1.68, "percent_of_channels_reflected": 40.1, "program's_estimate_of_the_k_sum's_error_in_the_conductance_percent": 0.7}}, "clean_boundary's_specific_resistance_fOhm_m2": {"r²SCAN": 0.392, "PBEsol": 0.394, "LAK": 0.394}, "added_resistance_fOhm_m2": {"r²SCAN": 0.005, "PBEsol": 0.005, "LAK": 0.005}, "added_as_percent_of_the_clean": {"r²SCAN": 1, "PBEsol": 1, "LAK": 1}, "agreement": "The change is within our margin of 3% in every method.", "in_r²SCAN": {"guest's_neighbours_within_1.25_times_its_shortest_bonds_A": {"Ru": [1.9, 1.91, 1.97, 1.98, 1.99]}, "widening_over_the_clean_boundary_A": 0.05, "grains'_slide_from_the_start_A": 0.0, "largest_change_in_a_distance_under_3.5_A_from_the_start_A": 0.05, "guest's_Bader_charge_e": -0.19}, "notes_on_the_results": {"doubts": ["In r²SCAN and PBEsol and LAK this cell or the clean one lacks the second, refined self-consistent run, so their difference is less sure."]}}], "the_boundary": {"about": "In r²SCAN, for the clean boundary in the periodic bicrystal. A bond joins atoms within 3.24 Å. An atom is disturbed if its neighbours lie, as a root mean square, over a tenth of the shortest bond from their places in either grain.", "lattice_constants_A": [2.704, 2.704, 4.262], "energy_J_m2": 0.768, "excess_volume_A3_per_A2": 0.13, "repeat's_area_A2": 23.6, "the_boundary's_plane_is": "a mirror", "disturbed_atoms_per_nm2": 25.4, "net_bonds_missing_per_nm2": 8.5, "shortest_distances_A": {"bicrystal": {"Ru–Ru": 2.5}, "bulk": {"Ru–Ru": 2.64}}}, "structure_at_4.23_guests_per_nm2": {"guest's_place_among_the_atoms_between_counted_from_0": 16, "repeat_in_the_plane_A": [[4.6836, 0.0, 0.0], [0.0, 5.0477, 0.0]], "lower_crystal": {"fills_the_heights_below_A": 2.92, "vectors_A": [[4.6836, 0.0, 0.0], [0.0, 5.0477, 0.0], [-2.3418, 0.7243, 1.1417]], "atoms_A": [["Ru", 3.903, 3.426, 5.774], ["Ru", 5.465, 1.627, 6.916]]}, "atoms_between_A": [["Ru", 3.124, 4.505, 3.489], ["Ru", 3.902, 1.981, 3.489], ["Ru", 0.78, 0.184, 4.633], ["Ru", 1.562, 2.708, 4.634], ["Ru", 3.125, 0.909, 5.776], ["Ru", 3.901, 3.433, 5.777], ["Ru", 1.564, 4.149, 6.908], ["Ru", 0.778, 1.624, 6.909], ["Ru", 3.903, 4.886, 8.064], ["Ru", 3.128, 2.364, 8.066], ["Ru", 1.562, 0.56, 9.18], ["Ru", 0.774, 3.08, 9.185], ["Ru", 3.121, 3.811, 10.345], ["Ru", 3.929, 1.28, 10.368], ["Ru", 1.568, 1.965, 11.445], ["Ru", 0.753, 4.52, 11.45], ["H", 2.357, 3.619, 12.178], ["Ru", 3.943, 2.701, 12.733], ["Ru", 3.131, 0.212, 12.734], ["Ru", 0.769, 4.521, 13.986], ["Ru", 1.584, 1.987, 13.992], ["Ru", 3.94, 1.284, 15.062], ["Ru", 3.117, 3.808, 15.064], ["Ru", 1.575, 0.569, 16.242], ["Ru", 0.788, 3.09, 16.243], ["Ru", 3.136, 2.367, 17.362], ["Ru", 3.911, 4.889, 17.362], ["Ru", 0.79, 1.629, 18.518], ["Ru", 1.575, 4.153, 18.518], ["Ru", 3.912, 3.437, 19.649], ["Ru", 3.137, 0.913, 19.65], ["Ru", 1.573, 2.712, 20.793], ["Ru", 0.791, 0.189, 20.793], ["Ru", 3.913, 1.985, 21.938], ["Ru", 3.135, 4.509, 21.937]], "upper_crystal": {"fills_the_heights_above_A": 22.506, "vectors_A": [[-4.6836, 0.0, 0.0], [0.0, -5.0477, 0.0], [2.3418, -0.7243, 1.1417]], "atoms_A": [["Ru", 5.476, 1.632, 18.51], ["Ru", 3.915, 3.431, 19.652]]}}, "run_times": ["r²SCAN relaxation between two leads, in our DFT code (58 atoms): 11 s on one H200.", "r²SCAN relaxation of a bicrystal and its third vector, in our DFT code, 2 runs (176 to 177 atoms): 181 to 374 s each on 32 vCPUs (AMD EPYC 9755).", "r²SCAN relaxation between two leads, in our DFT code, 2 runs (59 to 233 atoms): 107 to 475 s each on 32 vCPUs (AMD EPYC, AMD EPYC 9755).", "r²SCAN transmission in our DFT code, 3 runs (86 to 345 atoms): 42 to 744 s each on one H100.", "PBEsol transmission in our DFT code, 3 runs (86 to 345 atoms): 59 to 540 s each on one H100.", "LAK transmission in our DFT code, 2 runs (87 to 345 atoms): 106 to 841 s each on one H100.", "LAK transmission in our DFT code (86 atoms): 782 s on 32 vCPUs (AMD EPYC 9755).", "r²SCAN relaxation of a bicrystal and its third vector, in our DFT code, 2 runs (44 to 45 atoms): 34 to 142 s each on 16 vCPUs (Intel Xeon)."]}